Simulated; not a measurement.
{"formula": "BAs", "crystal": "BAs", "space_group": "F-43m", "property": "how much a point defect lowers the lattice thermal conductivity", "of": {"defect": "Fe between the atoms", "charge": 0, "unpaired_electrons": 2, "masses_amu": {"Fe": 55.8}, "1e20_per_cm3_as_percent_of_the_atoms": 0.14}, "series": ["Defects between the atoms in BAs, at a charge of 0, as scatterers of heat", "Fe between the atoms in BAs, at each charge, as a scatterer of heat", "Fe between the atoms in different crystals, at a charge of 0, as a scatterer of heat"], "method": {"programs": "VASP 6.6.1 for the forces, phono3py 4.13 for three-phonon scattering and the Boltzmann equation, FourPhonon 1.3 for four-phonon scattering, and our own scripts for the sum over the three lowest branches, isotope scattering (by Tamura's formula), relaxations, force constants and T-matrix", "steps": ["The defect's spin and starting structure were taken from a separate search of ours in VASP, among several structures. By that search's energies in r²SCAN, set against HSE06's band edges, this is its stable charge for Fermi levels from 0.44 to 1.83 eV above the valence-band top, in a gap of 1.83 eV.", "It was relaxed in r²SCAN in supercells of 64 and 216 sites, and from r²SCAN's structure in HSE06 and in PBEsol in 64, each at that method's own lattice constants, with its spin held. Since one k-point can distort a defect in the small supercell, r²SCAN relaxed it there with 4 symmetric ones, and the force that one alone then leaves was taken out of the other two methods' relaxations. Its distances and stretching constants are given for the large supercell in r²SCAN, and for the small one in the other two. ", "In each of those, force constants were calculated for the guest and its first neighbours, and for any far-moved or spin-bearing atoms and their neighbours, by moves of ±0.02 Å, with symmetry used for equivalent atoms. HSE06 and PBEsol take the change from the small supercell to the large one from r²SCAN. Further out, to about 9 Å, the change in the force constants comes from the defect's strain and the pure crystal's third-order constants.", "Each phonon's rate of scattering is the T-matrix's, which holds to all orders for one defect in an endless crystal (after Mingo and others, 2010). It's averaged over the defect's orientations, multiplied by the concentration, and added to the phonon's other rates. A rate that is given for a frequency is a weighted mean over the phonons within about 12% of it, each scaled to it as the fourth power (or within about 20% and as the square, for the pure crystal's). So near a sharp resonance it can be far from the rate at that very frequency. Mass and bonds interfere, so their separate parts don't add up to the whole. A resonance here is a frequency at which one scattering channel's phase shift rises through an odd multiple of π/2, where that channel scatters as strongly as it can. It may be sharp or very broad, and is counted only if the shift goes on by at least 0.1π before it falls back. The shifts are found with the crystal's spectrum smoothed over about 0.2% of its highest frequency, so a resonance that needs a sharper feature of that spectrum, such as a flat band's edge, isn't counted. In 200 tests on coarser grids of frequencies and wavevectors, 96% gave the same result within 3%. In the others the lowest resonance moved by up to 60%, or was found on only one grid.", "The pure crystal was relaxed in each method, at 0 K and with no thermal expansion. HSE06's was relaxed in r²SCAN with the hybrid's change in the forces and stress added, as found in a supercell of 64 atoms.", "Its harmonic force constants come from moving each atom by ±0.02 Å, in r²SCAN in a supercell of 216 atoms. HSE06's and PBEsol's are those, plus the method's own difference from r²SCAN in 64 atoms. Each supercell has one k-point, away from Γ, and a cutoff of 420 eV. The dipoles' long-range part has VASP's Born charges in PBEsol, and the electronic permittivity in r²SCAN from our DFT code.", "Its third- and fourth-order constants were fitted to the forces in small, randomly shaken supercells, in r²SCAN and in PBEsol. HSE06 has no fit of its own. It takes r²SCAN's, with the third order multiplied by 1.04, the ratio of the two methods' cubic forces in one shaken supercell.", "The conductivity is the lattice's alone, with three-phonon, four-phonon and natural isotope scattering, and is a mean over directions unless one is named. Relaxation times were summed over a mesh of 29,791 wavevectors, except in the three lowest branches, which our own script summed over 6,000 distinct ones that crowd towards Γ. There the three- and four-phonon rates are interpolated, with the three-phonon ones near Γ calculated on meshes two and four times as fine. For longer waves than were calculated, both are taken to fall as the square of the frequency. What the full solution of the Boltzmann equation adds to the relaxation times' result was taken from a mesh of 9,261 wavevectors, and the tunnelling between branches was added."], "known_error": "This method missed our pass mark against measurements at 300 K. For 11 impurities that give few free carriers, r²SCAN's added thermal resistivity is typically off by a factor of 1.6, either way, where the mark was 1.5. The worst three are off by 2.5 to 3, and the conductivity itself typically by 22%. Of 21 pairs of their samples that differ clearly, 15 are in the right order. A twelfth impurity gave no result. No interstitial is in that check. The change in the force constants is cut off beyond the nearest atoms, in every method alike. Against r²SCAN's own forces for a frozen sound wave, on ten dopants, that put the bonds' part of the scattering off by about 10% in the middle of the acoustic band, and by a typical factor of 1.5 (2.7 at worst) at the lowest frequencies tested, either way. Against published calculations of 12 defects, r²SCAN's added resistivity is within 40% for nine. For three shallow dopants it's about two to four times smaller than theirs, which we haven't explained."}, "results": {"r²SCAN": {"mean_conductivity_at_300_K_W_per_m_K": {"pure": 1450, "1e17 per cm³": 1400, "1e18 per cm³": 1110, "1e19 per cm³": 456, "1e20 per cm³": 135, "1e21 per cm³": 52.4}, "defects_per_cm3_that_lower_it_by": {"a tenth": 3.5e+17, "half": 3.8e+18}, "with_1e20_defects_per_cm3": {"fall_at_300_K_percent": 91, "added_thermal_resistivity_at_300_K_m_K_per_kW": 6.7, "conductivity_at_300_K_with_part_of_the_scattering_W_per_m_K": {"the change of the bonds alone, as if the guest had no mass": 166}, "other_conductivities_W_per_m_K": {"at 200 K": {"pure": 2620, "with_defects": 193}, "at 400 K": {"pure": 882, "with_defects": 110}, "at 600 K": {"pure": 435, "with_defects": 85.8}, "with boundaries that limit free paths to 20 nm, at 300 K": {"pure": 24.7, "with_defects": 16.9}, "with boundaries that limit free paths to 100 nm, at 300 K": {"pure": 111, "with_defects": 40.6}, "with boundaries that limit free paths to 1000 nm, at 300 K": {"pure": 617, "with_defects": 78.3}}, "below_which_half_of_the_heat_is_carried_by_relaxation_times_at_300_K": {"frequency_THz": {"pure": 5.7}, "free_path_nm": {"pure": 870}}, "mean_scattering_rates_of_phonons_at_300_K_per_ns": {"1.5 THz": {"by_the_defects": 0.27, "by_their_bonds_alone": 0.13, "in_the_pure_crystal": 3.8}, "2 THz": {"by_the_defects": 0.97, "by_their_bonds_alone": 0.46, "in_the_pure_crystal": 7.9}, "3 THz": {"by_the_defects": 7.5, "by_their_bonds_alone": 3.5, "in_the_pure_crystal": 8.1}, "4 THz": {"by_the_defects": 53, "by_their_bonds_alone": 26, "in_the_pure_crystal": 4.7}, "6 THz": {"by_the_defects": 96, "by_their_bonds_alone": 70, "in_the_pure_crystal": 3.8}, "8 THz": {"by_the_defects": 60, "by_their_bonds_alone": 67, "in_the_pure_crystal": 9.2}}}, "lowest_resonance": {"frequency_THz": 4.9}, "the_guest's_neighbours": [{"to": "4 B", "distance_Å": 2.11, "stretching_constant_eV_per_Å2": 3.7}, {"to": "6 As", "distance_Å": 2.48, "stretching_constant_eV_per_Å2": 4.4}], "principal_stiffnesses_against_moving_that_atom_alone_eV_per_Å2": {"Fe": [10.2, 10.2, 10.2]}}, "HSE06": {"mean_conductivity_at_300_K_W_per_m_K": {"pure": 1620, "1e17 per cm³": 1560, "1e18 per cm³": 1220, "1e19 per cm³": 486, "1e20 per cm³": 143, "1e21 per cm³": 54.6}, "defects_per_cm3_that_lower_it_by": {"a tenth": 3.2e+17, "half": 3.5e+18}, "with_1e20_defects_per_cm3": {"fall_at_300_K_percent": 91, "added_thermal_resistivity_at_300_K_m_K_per_kW": 6.4, "conductivity_at_300_K_with_part_of_the_scattering_W_per_m_K": {"the change of the bonds alone, as if the guest had no mass": 179}, "other_conductivities_W_per_m_K": {"at 200 K": {"pure": 2810, "with_defects": 206}, "at 400 K": {"pure": 1010, "with_defects": 116}, "at 600 K": {"pure": 505, "with_defects": 91.1}, "with boundaries that limit free paths to 20 nm, at 300 K": {"pure": 25.3, "with_defects": 17.2}, "with boundaries that limit free paths to 100 nm, at 300 K": {"pure": 114, "with_defects": 41.3}, "with boundaries that limit free paths to 1000 nm, at 300 K": {"pure": 657, "with_defects": 81.2}}, "below_which_half_of_the_heat_is_carried_by_relaxation_times_at_300_K": {"frequency_THz": {"pure": 5.8}, "free_path_nm": {"pure": 960}}, "mean_scattering_rates_of_phonons_at_300_K_per_ns": {"1.5 THz": {"by_the_defects": 0.26, "by_their_bonds_alone": 0.13, "in_the_pure_crystal": 3.2}, "2 THz": {"by_the_defects": 0.92, "by_their_bonds_alone": 0.45, "in_the_pure_crystal": 6.8}, "3 THz": {"by_the_defects": 6.8, "by_their_bonds_alone": 3.2, "in_the_pure_crystal": 7.6}, "4 THz": {"by_the_defects": 43, "by_their_bonds_alone": 22, "in_the_pure_crystal": 4.7}, "6 THz": {"by_the_defects": 98, "by_their_bonds_alone": 69, "in_the_pure_crystal": 3.5}, "8 THz": {"by_the_defects": 72, "by_their_bonds_alone": 69, "in_the_pure_crystal": 8.4}}}, "lowest_resonance": {"frequency_THz": 6.6}, "the_guest's_neighbours": [{"to": "4 B", "distance_Å": 2.1, "stretching_constant_eV_per_Å2": 3.7}, {"to": "6 As", "distance_Å": 2.47, "stretching_constant_eV_per_Å2": 4.9}], "principal_stiffnesses_against_moving_that_atom_alone_eV_per_Å2": {"Fe": [11.0, 11.0, 11.0]}}, "PBEsol": {"mean_conductivity_at_300_K_W_per_m_K": {"pure": 1250, "1e17 per cm³": 1220, "1e18 per cm³": 1010, "1e19 per cm³": 452, "1e20 per cm³": 141, "1e21 per cm³": 55.0}, "defects_per_cm3_that_lower_it_by": {"a tenth": 4.4e+17, "half": 4.9e+18}, "with_1e20_defects_per_cm3": {"fall_at_300_K_percent": 89, "added_thermal_resistivity_at_300_K_m_K_per_kW": 6.3, "conductivity_at_300_K_with_part_of_the_scattering_W_per_m_K": {"the change of the bonds alone, as if the guest had no mass": 171}, "other_conductivities_W_per_m_K": {"at 200 K": {"pure": 2250, "with_defects": 204}, "at 400 K": {"pure": 770, "with_defects": 114}, "at 600 K": {"pure": 382, "with_defects": 88.0}, "with boundaries that limit free paths to 20 nm, at 300 K": {"pure": 24.3, "with_defects": 16.9}, "with boundaries that limit free paths to 100 nm, at 300 K": {"pure": 108, "with_defects": 41.2}, "with boundaries that limit free paths to 1000 nm, at 300 K": {"pure": 569, "with_defects": 80.9}}, "below_which_half_of_the_heat_is_carried_by_relaxation_times_at_300_K": {"frequency_THz": {"pure": 5.4}, "free_path_nm": {"pure": 840}}, "mean_scattering_rates_of_phonons_at_300_K_per_ns": {"1.5 THz": {"by_the_defects": 0.27, "by_their_bonds_alone": 0.11, "in_the_pure_crystal": 3.5}, "2 THz": {"by_the_defects": 0.97, "by_their_bonds_alone": 0.41, "in_the_pure_crystal": 7.3}, "3 THz": {"by_the_defects": 8.0, "by_their_bonds_alone": 3.8, "in_the_pure_crystal": 6.9}, "4 THz": {"by_the_defects": 57, "by_their_bonds_alone": 38, "in_the_pure_crystal": 4.9}, "6 THz": {"by_the_defects": 95, "by_their_bonds_alone": 60, "in_the_pure_crystal": 4.0}, "8 THz": {"by_the_defects": 44, "by_their_bonds_alone": 60, "in_the_pure_crystal": 11}}}, "lowest_resonance": {"frequency_THz": 6.1}, "the_guest's_neighbours": [{"to": "4 B", "distance_Å": 2.11, "stretching_constant_eV_per_Å2": 3.9}, {"to": "6 As", "distance_Å": 2.46, "stretching_constant_eV_per_Å2": 4.3}], "principal_stiffnesses_against_moving_that_atom_alone_eV_per_Å2": {"Fe": [10.0, 10.0, 10.0]}}}, "agreement": "At 300 K, 1e20 of these defects per cm³ lower the mean conductivity by 91% in r²SCAN, 91% in HSE06 and 89% in PBEsol. So the methods agree closely on the added resistivity, whose largest value is 1.07 times the smallest. The lowest resonance is at 4.9 THz in r²SCAN, 6.6 THz in HSE06 and 6.1 THz in PBEsol.", "structure": {"host": {"cell_in_Å": {"r²SCAN": {"a": 4.787}, "HSE06": {"a": 4.768}, "PBEsol": {"a": 4.778}}, "sites_in_r²SCAN": [["B", "4a", 0.0, 0.0, 0.0], ["As", "4c", 0.25, 0.25, 0.25]], "starting_structure": "a measured one from the Crystallography Open Database"}, "the_guest's_place_in_r²SCAN_as_fractions_of_the_cell": [0.249, 0.249, 0.751], "nearby_atoms_in_r²SCAN_in_Å_from_the_guest_with_x_along_a_and_y_in_the_plane_of_a_and_b": [["Fe", 0.0, 0.0, 0.0], ["B", -1.21, -1.21, 1.21], ["B", 1.22, 1.22, 1.21], ["B", -1.21, 1.22, -1.22], ["B", 1.22, -1.21, -1.22], ["As", 0.0, 0.0, 2.48], ["As", -2.48, 0.0, 0.0], ["As", 0.0, 2.48, 0.0], ["As", 0.0, -2.48, 0.0], ["As", 2.48, 0.0, 0.0], ["As", 0.0, 0.0, -2.48]]}, "notes": {"on all the methods": ["These values are for this defect alone, spread at random, with no clusters or precipitates. The higher concentrations may be far more than the crystal can dissolve.", "Scattering by the defect's spin, or by its hopping between equivalent distortions, is left out.", "Spin–orbit coupling is left out.", "In r²SCAN, the added resistivity at 1e20 per cm³ changes by 4.2% without the finest mesh of wavevectors, by relaxation times.", "In the small supercell, one k-point leaves a force of up to 0.16 eV/Å in r²SCAN on the structure that was relaxed with several. So the defect feels its periodic images strongly there, and the other methods' differences from r²SCAN are less sure.", "The pure crystal's own force constants and scattering rates were calculated once beforehand, in 80 core-hours, which the runs below leave out."]}, "run_times": ["r²SCAN relaxation in VASP, 2 runs (65 to 217 atoms): 376 to 935 s each on 32 vCPUs (AMD EPYC, Intel Xeon).", "r²SCAN relaxation in VASP (65 atoms): 77 s on 16 vCPUs (AMD EPYC).", "r²SCAN force constants in VASP (65 atoms): 770 s on 16 vCPUs (AMD EPYC).", "the change in the force constants, and the supercell's stability, 4 runs: 1 to 2 s each on 4 vCPUs (AMD EPYC, Intel Xeon).", "r²SCAN force constants in VASP, 3 runs (217 atoms): 1,485 to 2,395 s each on 32 vCPUs (AMD EPYC, Intel Xeon).", "the T-matrix, and the Boltzmann equation in phono3py, 3 runs: 258 to 275 s each on 16 vCPUs (AMD EPYC, Intel Xeon).", "the scattering's phase shifts, for any resonances, 3 runs: 73 to 98 s each on 16 vCPUs (Intel Xeon).", "HSE06 relaxation in VASP (65 atoms): 515 s on 16 vCPUs (AMD EPYC).", "HSE06 single point, with the orbitals' phases, in VASP (65 atoms): 338 s on 16 vCPUs (AMD EPYC).", "HSE06 force constants in VASP, 2 runs (65 atoms): 1,851 to 2,162 s each on 16 vCPUs (AMD EPYC, Intel Xeon).", "PBEsol relaxation in VASP (65 atoms): 73 s on 16 vCPUs (AMD EPYC).", "PBEsol force constants in VASP (65 atoms): 671 s on 16 vCPUs (AMD EPYC)."]}